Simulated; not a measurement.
{"formula": "Ti6Pd5Pt", "space_group": "Cmmm", "property": "Bader charges", "method": {"name": "r²SCAN, with Bader's analysis of the density", "program": "our DFT code", "known_error": "In our tests on over 100 crystals, our DFT code's and VASP's mean charges of an element differed by 0.01 e in the median, and by about 0.3 e at most, in perchlorates, where our DFT code's match a calculation with all the electrons."}, "notes": ["Sites are numbered by element in the order of the structure's list, and are given only where an element's atoms differ by 0.05 e or more.", "A Bader charge is not an oxidation state: in a salt it's usually smaller, and in an alloy it also counts how the atoms share the space.", "Our own script averages the atoms' charges, and gives any maximum of the density on a bond between two like atoms of a non-metal or metalloid to those atoms.", "Electrons between the atoms, as in an electride, count as an atom's unless the density has a maximum there.", "The values leave out spin–orbit coupling.", "The remaining notes are on the crystal's structure and ground state.", "r²SCAN can give a metal moments that are too large, or that the real one lacks, and can choose the wrong order."], "structure": {"cell": {"a": 4.007, "b": 12.02, "c": 7.683}, "sites": [["Ti", "4k", 0, 0, 0.2518], ["Ti", "8n", 0, 0.3339, 0.2504], ["Pd", "2b", 0.5, 0, 0], ["Pd", "4i", 0, 0.1666, 0], ["Pd", "4j", 0, 0.1675, 0.5], ["Pt", "2c", 0.5, 0, 0.5]], "relaxed_in": "r²SCAN", "starting_structure": "a calculated one from the Alexandria database"}, "values": {"mean_charges_e": {"Ti": 1.29, "Pd": -1.21, "Pt": -1.7}, "charges_of_unlike_sites_e": {"Pd1": -1.21, "Pd2": -1.27, "Pd3": -1.15}, "mean_basin_volumes_Å3": {"Ti": 10.6, "Pd": 19.8, "Pt": 22.5}}, "ground_state": {"method": "r²SCAN", "program": "our DFT code", "energy_above_hull_meV_per_atom": 26, "magnetic_order": "antiferromagnetic"}, "run_times": {"this_property": ["Our DFT code, r²SCAN single point with Bader charges (12 atoms, 480 k-points, spin-polarised): 2.2 min on 16 vCPUs (Intel Xeon)."]}}